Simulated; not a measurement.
{"formula": "Bi3AsSe2", "space_group": "C2/c", "property": "orbital make-up of the electronic states", "method": {"name": "r²SCAN+rVV10, with Löwdin's projections of the states", "program": "our DFT code", "known_error": "In our tests on 61 crystals, our DFT code and VASP agreed within 0.05 eV on a centre and 1 point on a share nine times in ten, but another choice of orbitals often changes a share by 10 to 60% of itself, and typically moves a centre by 0.1 eV, or by 0.3 for an early metal's d and 0.7 for a metal's p."}, "notes": ["Our DFT code projects the states on free atoms' orbitals, made orthogonal by Löwdin's method, and our own script averages over energy, so counts and shares are approximate.", "A shell's centre is the mean energy of the middle 80% of its filled states, over all its element's atoms, and its marks are the means around their 10% and 90% points. Its count includes its share of the bonds, so a formally empty shell has one too.", "Energies are from the Fermi level, and states are counted down to −17 eV. A shell may have gaps between its marks, so its centre is a mean and needn't be a level. Weight in a distant band can pull a mark far out, and the centre too.", "Densities of states are of both spins, and are converged to about 5%, except beside narrow peaks and in dips. Those at the Fermi level are averaged over about 0.1 eV, so beside a steep edge they take in its tail.", "The rest of the states lies in shells that aren't named, such as most elements' outer s, or in no orbital, as between the atoms.", "These states are calculated without spin–orbit coupling, which would split Bi 6p and Se 4p."], "caution": "The crystal's structure or ground state is in some doubt; see the notes after the results.", "values": {"filled_shells": {"Bi 6s": {"electrons_per_atom": 1.9, "centre_eV": -11.18, "lower_mark_eV": -13.7, "upper_mark_eV": -5.6}, "Bi 6p": {"electrons_per_atom": 2.6, "centre_eV": null, "lower_mark_eV": null, "upper_mark_eV": -0.4}, "As 4s": {"electrons_per_atom": 1.8, "centre_eV": -10.98, "lower_mark_eV": -13.1, "upper_mark_eV": -6.1}, "As 4p": {"electrons_per_atom": 3.6, "centre_eV": -3.23, "lower_mark_eV": -8.0, "upper_mark_eV": -1.6}, "Se 4p": {"electrons_per_atom": 4.5, "centre_eV": -3.73, "lower_mark_eV": -6.6, "upper_mark_eV": -1.9}}, "states_at_the_fermi_level_per_eV_per_atom": 0.5, "mean_states_per_eV_per_atom_in_ranges_from_the_fermi_level": {"−1.5 to 0 eV": 0.27, "−0.3 to 0 eV": 0.45, "0 to 0.3 eV": 0.56, "0 to 1.5 eV": 0.56}, "shares_at_the_fermi_level_percent": {"Bi 6p": 75, "Se 4p": 9, "As 4p": 4, "As 4s": 3, "Bi 6s": 1, "the rest": 6}, "states_at_the_fermi_level_per_eV_per_atom_of_its_element": {"Bi 6s": 0.011, "Bi 6p": 0.75, "As 4s": 0.096, "As 4p": 0.13, "Se 4p": 0.14}}, "structure": {"cell": {"a": 6.968, "b": 13.871, "c": 7.427, "beta": 113.91}, "sites": [["Bi", "4c", 0.25, 0.25, 0], ["Bi", "8f", 0.2392, 0.0779, 0.4997], ["As", "4e", 0, 0.9184, 0.25], ["Se", "4e", 0, 0.2452, 0.25], ["Se", "4e", 0, 0.584, 0.25]], "relaxed_in": "r²SCAN+rVV10", "starting_structure": "a calculated one from the Alexandria database"}, "ground_state": {"method": "r²SCAN+rVV10", "program": "our DFT code", "energy_above_hull_meV_per_atom": 125, "magnetic_order": "none"}, "notes_on_the_results": {"notes": ["Part of Bi 6p lies far down, among the s bands, which pull its lower mark down to −9.8 eV, and can pull its centre too, which comes out at −3.73 eV, so neither is given as a value.", "Within 1.5 eV of the Fermi level the density of states, per eV and atom and averaged over about 0.1 eV, is highest (0.60) at +0.75 eV. Within 1.5 eV of the Fermi level it is lowest (0.081) at −1.15 eV.", "The remaining notes are on the crystal's structure and ground state.", "Started from a learned potential's guess instead, DFT relaxes the crystal into another form, with space group C2/c and 27.38 Å³ per atom, which is 6 meV per atom lower, and which the energy above the hull doesn't count."]}, "run_times": {"this_property": ["Our DFT code, r²SCAN+rVV10 single point with density of states (12 atoms, 6×6×6 k-mesh, 1,440-point k-mesh for the density of states): 78 s on 16 vCPUs (AMD EPYC)."]}}